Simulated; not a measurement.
{"formula": "HoAuPb", "space_group": "F-43m", "property": "Bader charges", "method": {"name": "r²SCAN, with Bader's analysis of the density", "program": "our DFT code", "known_error": "In our tests on ten compounds of lanthanides with 4f in the core, our DFT code's charge on the lanthanide was 0.03 to 0.08 e higher than VASP's, and no other element's differed by more."}, "notes": ["A Bader charge is not an oxidation state: in a salt it's usually smaller, and in an alloy it also counts how the atoms share the space.", "Our own script averages the atoms' charges, and gives any maximum of the density on a bond between two like atoms of a non-metal or metalloid to those atoms.", "Electrons between the atoms, as in an electride, count as an atom's unless the density has a maximum there.", "The values leave out spin–orbit coupling.", "The remaining notes are on the crystal's structure and ground state.", "Ho is calculated as trivalent, with its 4f electrons held in the core, so their moment and levels are left out. Its PAW file is pslibrary's, regenerated with an added f projector that was set by agreement with VASP.", "The ground state's values with spin–orbit coupling are our DFT code's without it, plus the changes that VASP finds in r²SCAN, since our DFT code can't add it with our PAW files that hold 4f electrons in the core."], "caution": "The crystal's structure or ground state is in some doubt; see the notes after the results.", "structure": {"cell": {"a": 6.756}, "sites": [["Ho", "4a", 0, 0, 0], ["Au", "4c", 0.25, 0.25, 0.25], ["Pb", "4b", 0.5, 0.5, 0.5]], "relaxed_in": "r²SCAN", "starting_structure": "a measured one from the Crystallography Open Database"}, "values": {"mean_charges_e": {"Ho": 1.68, "Au": -1.4, "Pb": -0.28}, "mean_basin_volumes_Å3": {"Ho": 17.8, "Au": 28.5, "Pb": 30.8}}, "ground_state": {"method": "r²SCAN", "program": "our DFT code", "energy_above_hull_meV_per_atom": 0, "magnetic_order_without_4f_moments": "none"}, "notes_on_the_results": {"notes": ["The remaining notes are on the crystal's structure and ground state.", "The ground state's bands, in r²SCAN, touch or overlap only slightly, and that functional can close a real gap."]}, "run_times": {"this_property": ["Our DFT code, r²SCAN single point with Bader charges (3 atoms, 14×14×14 k-mesh): 14 s on 4 vCPUs (AMD EPYC)."]}}